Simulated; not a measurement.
{"formula": "ZnSO4", "space_group": "Pnma", "property": "point defect", "of": {"defect": "F on O's site", "site": ["O", "4c", 0.1261, 0.25, 0.7676]}, "method": {"name": "HSE06 supercell at one k-point, with the atoms held where r²SCAN left them after a search in PBEsol, and corrected for its size", "program": "VASP 6.6.1, with our DFT code for the band gap and the permittivities, and pydefect 0.10.1 for the correction"}, "notes": ["Only the nearest neighbours are listed, so longer bonds may be left out.", "The remaining notes are on the crystal's structure and ground state.", "The gap in r²SCAN is typically 20 to 30% too narrow, by our tests."], "caution": "Some of these results are doubtful; see the notes after them.", "structure": {"cell": {"a": 8.615, "b": 6.678, "c": 4.763}, "sites": [["Zn", "4a", 0, 0, 0], ["S", "4c", 0.1785, 0.25, 0.4709], ["O", "4c", 0.1261, 0.25, 0.7676], ["O", "4c", 0.353, 0.25, 0.453], ["O", "8d", 0.125, 0.0663, 0.3331]], "relaxed_in": "r²SCAN", "starting_structure": "a measured one from the Crystallography Open Database"}, "values": {"host_band_gap_eV": 6.23, "stable_charges": [1, -1], "transition_levels": [{"charges": "+1/-1", "above_valence_band_eV": 3.52, "below_conduction_band_eV": 2.71}]}, "ground_state": {"method": "r²SCAN", "program": "our DFT code", "energy_above_hull_meV_per_atom": 0, "magnetic_order": "none"}, "notes_on_the_results": {"notes": ["By its imaginary polar vibration the perfect crystal would distort at 0 K, and these numbers are for the undistorted form.", "Charges from +1 to −1 were calculated, in a supercell of 96 atoms whose images lie 10.9 Å apart. There, at one mean-value k-point, away from Γ, VASP relaxed 13 defect structures with PBEsol, and then, with r²SCAN, the best at each charge that the defect held. A relaxation stops, often at its first step in the second functional, once it is predicted to gain under 4 meV more in the first or 8 meV in the second, and that gain is counted. One that runs out of steps may have up to 50 meV left. The size correction (after Kumagai and Oba) uses a static permittivity taken as 9 to 59 by axis. In our DFT code's perturbation theory with r²SCAN a polar vibration is imaginary, at 43i cm⁻¹, so the crystal has no static permittivity of its own, and that vibration is taken as real and very soft. Of three sites it is on the one that is lowest at a charge of +1, by 0.22 and 0.24 eV in PBEsol. Its other charges were started only there, and on another site its levels may differ.", "VASP then ran HSE06 on three of the defect's structures and on the perfect cell, with the atoms held. Those are the states that were stable in r²SCAN or might become so, and the hybrid hasn't tested any other charge. The valence-band top is the perfect cell's highest level, moved by r²SCAN's step from its k-point to the true top, and the gap of 6.2 eV is HSE06's by our DFT code.", "As the Fermi level rises through the gap, the defect's charge goes from +1 to −1. (+1/−1) lies 3.52 eV above the valence-band top and 2.71 eV below the conduction-band bottom. It takes more than one electron at once (negative U), and there the charge 0 lies 0.71 eV higher.", "Counting from the valence-band top, the study from r²SCAN's energies, in the same gap, has (+1/−1) at 3.36 eV.", "At a charge of +1, it has 1 S at 1.58 Å, where O had 1 S at 1.48 Å. At a charge of −1, it has 2 Zn at 1.93 Å, where O had 1 S at 1.48 Å (of which 1 S is now 3.08 Å away), and lies 0.3 Å off the site, and one S atom has moved 1.3 Å away from the defect's site.", "HSE06 often makes so wide a gap too narrow, by a few tenths of an eV or, in the widest, by over 2 eV, so levels may lie further from one edge or both than is given, and one just inside the true gap may be missed.", "Another form of this crystal is 2 meV per atom lower, so this one may be unstable to a distortion that this supercell can't hold."], "on_the_method": {"known_error": "Twenty donors' levels were 0.13 eV from measured ones on average, but the eight deeper than 0.1 eV were 0.3 off and the worst 1.2."}}, "run_times": {"this_property": ["Our DFT code, r²SCAN single point (24 atoms, 36 k-points): 9 s on 4 vCPUs (Intel Xeon 6975P-C).", "Our DFT code, HSE06 single point (24 atoms, 24 k-points): 26 s on 16 vCPUs (AMD EPYC).", "Our DFT code, r²SCAN single point with band energies (24 atoms, 90 k-points, bands at 4 k-points): 14 s on 4 vCPUs (Intel Xeon).", "Our DFT code, r²SCAN DFPT Γ-point phonons, permittivity and Born charges with their ground state (24 atoms, 36 k-points, further k-points of its own for the field's response): 46 s on 16 vCPUs (AMD EPYC).", "pydefect, finite-size charge corrections, 14 runs: 2 to 3 s each on 4 vCPUs, summing to 37 s.", "Its runs, timed or not, include those on the perfect crystal, and the semilocal search for the defect's structures."]}}